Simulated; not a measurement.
{"formula": "La3Ga11", "space_group": "Immm", "property": "plasma frequency and Fermi velocity", "method": {"name": "r²SCAN", "program": "The DFT code and BoltzTraP2 26.3.1", "known_error": "In our tests on 28 metals, its plasma frequencies missed the measured ones by 13% in the median and were mostly too high, most of all in the magnets Fe and FeSn, at 1.7 and 2.6 times the measured."}, "notes": ["BoltzTraP2 interpolated the bands from 2236 irreducible k-points. The sums over the Fermi surface are at 300 K, without spin–orbit coupling. The plasma frequency is Drude's, unscreened. All electrons are taken to have one mean free path λ, which isn't calculated. Correlations that make electrons heavier are left out."], "values": {"plasma_frequency_eV": 4.07, "rms_fermi_velocity_1e5_m_per_s": 6.9, "resistivity_times_mean_free_path_1e-16_ohm_m2": 22.1, "lowest_plasma_frequency_eV": 4.01, "highest_plasma_frequency_eV": 4.1, "resistivity_times_mean_free_path_along_best_axis_1e-16_ohm_m2": 21.3, "resistivity_times_mean_free_path_along_worst_axis_1e-16_ohm_m2": 23.0}, "structure": {"cell": {"a": 4.401, "b": 9.99, "c": 13.104}, "sites": [["La", "2a", 0, 0, 0], ["La", "4i", 0, 0, 0.3239], ["Ga", "2d", 0.5, 0, 0.5], ["Ga", "4h", 0, 0.2215, 0.5], ["Ga", "8l", 0, 0.2675, 0.1471], ["Ga", "8l", 0, 0.3713, 0.3349]], "relaxed_in": "r²SCAN", "starting_structure": "a calculated one from the Alexandria database"}, "ground_state": {"method": "r²SCAN", "program": "dft", "energy_above_hull_meV_per_atom": 32, "magnetic_order": "none"}, "notes_on_the_results": {"notes": ["The plasma frequency is 4.10 eV along a, 4.09 along c and 4.01 along b, with a root mean square of 4.07. On their own k-mesh, these sums have 0.27 states per eV and atom at the Fermi level.", "The resistivity times λ is 21.3 × 10⁻¹⁶ Ω m² along a, 22.0 along b and 23.0 along c, with a harmonic mean of 22.1."]}, "run_times": {"this_property": ["r²SCAN single point with band energies, 10 runs (14 atoms, 160 k-points): from 7 s (bands at 54 k-points) to 69 s (bands at 1,118 k-points) on 16 vCPUs (AMD EPYC), summing to 5.5 min.", "BoltzTraP2, band interpolation and Boltzmann transport, 5 runs (14 atoms, 6 bands): from 5 s (54 irreducible k-points) to 30 s (2,236 irreducible k-points) on 4 vCPUs (AMD EPYC), summing to 56 s.", "Together these used 93 vCPU-minutes."]}}